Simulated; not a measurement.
{"formula": "ZrTi4Se8", "space_group": "R-3m", "property": "magnetic ordering temperature, exchange couplings and magnons", "method": {"name": "r²SCAN linear response, with a classical Monte Carlo", "program": "The DFT code and UppASD 6.0.2"}, "notes": ["The spins are turned slightly, with all the electrons free to relax, and the energy is mapped on E = −Σ J e·e over pairs of unit vectors, so a positive J favours parallel spins.", "The model leaves out anisotropy, which can hold a collinear order against a small gain.", "The Curie–Weiss temperature is much rougher than an ordering temperature, and can have the wrong sign where couplings compete.", "A coupling's neighbours are the number of such pairs that an atom of its first site has, on average.", "An element's sites are numbered as they come in the structure.", "The remaining notes are on the crystal's structure and ground state.", "Without a U, r²SCAN can turn an insulating sulfide or selenide with moments into a metal, as r²SCAN did GaV₄S₈ in our tests, though most such metals had no gap in HSE06 either."], "caution": "Some of these results are doubtful; see the notes after them.", "values": {"curie_temperature_K": null, "mean_field_temperature_K": null, "curie_weiss_temperature_K": -41, "model_keeps_the_order": false, "magnon_bandwidth_meV": null, "mean_spins_with_what_they_induce_μB": {"Ti1": 0.45, "Ti2": 0.52}, "chief_couplings": [{"pair": "Ti1–Ti2", "distance_Å": 3.64, "neighbours": 6, "spins": "opposed", "J_meV": -5.3}, {"pair": "Ti1–Ti2", "distance_Å": 6.31, "neighbours": 6, "spins": "opposed", "J_meV": -0.69}, {"pair": "Ti1–Ti2", "distance_Å": 8.32, "neighbours": 12, "spins": "opposed", "J_meV": 0.83}, {"pair": "Ti1–Ti2", "distance_Å": 13.24, "neighbours": 12, "spins": "opposed", "J_meV": -0.82}, {"pair": "Ti2–Ti2", "distance_Å": 3.64, "neighbours": 4, "spins": "parallel", "J_meV": 1.03}, {"pair": "Ti2–Ti2", "distance_Å": 7.28, "neighbours": 2, "spins": "parallel", "J_meV": -2.13}, {"pair": "Ti2–Ti2", "distance_Å": 7.28, "neighbours": 4, "spins": "parallel", "J_meV": 0.41}, {"pair": "Ti1–Ti1", "distance_Å": 7.28, "neighbours": 6, "spins": "parallel", "J_meV": -2.8}]}, "structure": {"cell": {"a": 7.283, "c": 18.577}, "sites": [["Zr", "3a", 0, 0, 0], ["Ti", "3b", 0, 0, 0.5], ["Ti", "9d", 0.5, 0, 0.5], ["Se", "6c", 0, 0, 0.2452], ["Se", "18h", 0.1626, 0.8374, 0.5826]], "relaxed_in": "r²SCAN", "starting_structure": "a calculated one from the Alexandria database"}, "ground_state": {"method": "r²SCAN", "program": "dft", "energy_above_hull_meV_per_atom": 33, "magnetic_order": "ferrimagnetic", "kind_of_order_is_decided_in_this_method": false}, "notes_on_the_results": {"notes": ["In this calculation it is a metal.", "All of one atom's couplings add up to: Ti1 +18.5, Ti2 +16.6 meV. In such a sum each counts as positive where it favours this order. The model fades them out between 12 and 24 Å, and each sum is of the faded ones, though the chief couplings are given whole. Couplings that aren't listed change these sums markedly. In the model, parallel spins lie 15 meV per spin above this order, with the structure held.", "Cooled in UppASD, the model ends in a spiral or canted state, 0.79 meV per spin below this order. That gain is 8.5% of the cooled state's energy. In that state the Ti1–Ti2 pairs at 3.64 Å that are opposed in this order have a mean cosine of −0.61, and the Ti1–Ti2 pairs at 8.32 Å that are opposed in this order have a mean cosine of +0.30.", "In a classical Monte Carlo (UppASD) the cooled state orders at 46 K, against 81 K in mean field. Since that state isn't the collinear order that was calculated, neither of its temperatures is given as a value. Couplings from small turns may not hold so far from the calculated order, so they suggest only that turning some spins would lower it. Moments this small change their size as they turn, which the model leaves out, so the temperatures may be wrong by a factor of two or more. In a ferrimagnet the Curie–Weiss temperature describes only the susceptibility far above the transition, and says little about the transition itself.", "The response is on a k-mesh of 343 points, with a smearing of 0.1 eV.", "A metal's distant couplings converge slowly. In our test on 142 metals of up to 16 atoms, by the force theorem, a k-mesh 1.5 times as fine, with the couplings faded out by 36 Å, changed the mean-field temperature by a median 1%. It changed those stiffnesses and magnon speeds that we would give as values by a median 3%, and one in ten by over 14%, and it reversed the order's stability against small turns in 9 of the metals.", "The remaining notes are on the crystal's structure and ground state.", "The magnetic order is undecided, since the lowest states are too close to rank with confidence. DFT often gives a metal weak moments that the real one lacks, so this one's may not be real."]}, "run_times": {"this_property": ["r²SCAN single point (13 atoms, 4×4×4 k-mesh, spin-polarised, light settings): 19 s on 4 vCPUs (Intel Xeon).", "r²SCAN single point with exchange couplings (13 atoms, 7×7×7 k-mesh, spin-polarised): 8.5 min on 16 vCPUs (Intel Xeon).", "UppASD, classical Heisenberg Monte Carlo temperature scan with the model's ground state (4 spins and 1,600 couplings per cell, supercells of some thousands of spins): 9.5 min on 2 vCPUs (AMD EPYC).", "Together these used 2.6 vCPU-hours."]}}